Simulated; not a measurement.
{"formula": "TaCoGe", "space_group": "Pnma", "property": "band gap", "method": {"name": "HSE06, without phonons or spin–orbit coupling, but for the values that name the coupling", "program": "dft", "known_error": "In our tests HSE06 closed several narrow gaps, of up to 0.3 eV, and an optical one of 0.75 eV. A zero can also be false where the real crystal has a lower symmetry."}, "notes": ["The remaining notes are on the crystal's structure and ground state.", "A real form can lie above another if it is made at high pressure or temperature. DFT can also misrank two forms, as r²SCAN puts rutile above anatase, and hcp Co above bcc.", "r²SCAN puts the magnetic metals Cr, Fe and Co too low in energy beside many of their compounds, so one that has been made can seem unstable, most of all where that element is among its competing phases."], "values": {"band_gap_eV": 0.0, "band_gap_with_spin_orbit_eV": 0.0}, "structure": {"cell": {"a": 6.278, "b": 3.718, "c": 7.081}, "sites": [["Ta", "4c", 0.0205, 0.25, 0.1832], ["Co", "4c", 0.1394, 0.25, 0.5634], ["Ge", "4c", 0.2695, 0.25, 0.8819]], "relaxed_in": "r²SCAN", "starting_structure": "a calculated one from the Materials Project"}, "ground_state": {"method": "r²SCAN", "program": "dft", "energy_above_hull_meV_per_atom": 111, "band_gap_eV": 0.0, "band_gap_with_spin_orbit_eV": 0.0, "magnetic_order": "none"}, "notes_on_the_results": {"notes": ["The valence and conduction bands overlap, by at least 0.54 eV.", "When HSE06 is made self-consistent with spin–orbit coupling, any gap is still under 0.05 eV.", "The remaining notes are on the crystal's structure and ground state.", "The crystal lies 111 meV per atom above another structure of this formula, one from Alexandria in space group F-43m."]}, "run_times": {"this_property": ["HSE06 single point with band energies (12 atoms, 108 k-points, bands at 5 k-points): 2.6 min on 16 vCPUs (AMD EPYC).", "HSE06+SOC single point with band energies (12 atoms, 108 k-points, bands at 1 k-point): 12 min on 32 vCPUs (Intel Xeon).", "Together these used 6.8 vCPU-hours."]}}